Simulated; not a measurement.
{"formula": "ThCN", "space_group": "C2/m", "property": "dielectric response", "method": {"name": "r²SCAN perturbation theory, at 0 K", "program": "dft", "known_error": "In our tests against measurements, in r²SCAN, electronic permittivities of main-group and closed-shell compounds were typically 4% too high (65 crystals), and static ones under 20 were 4% off (85, mostly measured at room temperature)."}, "notes": ["The indices and the reflectance, at normal incidence, hold well below the gap and above the vibrations, and the polarisability is by Clausius and Mossotti's relation. A single permittivity is a mean over directions, and the single index and the reflectance follow from the mean electronic permittivity. The principal indices are listed lowest first, and the birefringence is their spread.", "Tensors have x along a and y in the plane of a and b, and a Born tensor is that of the atom at its site's listed position, with a row for each direction of the field.", "The listed frequencies are harmonic, at Γ and transverse, with each degenerate set given once. Stability away from Γ wasn't calculated.", "The values leave out spin–orbit coupling.", "The remaining notes are on the crystal's structure and ground state.", "The gap in r²SCAN is typically 20 to 30% too narrow, by our tests."], "caution": "Some of these results are doubtful; see the notes after them.", "structure": {"cell": {"a": 7.004, "b": 3.966, "c": 7.352, "beta": 94.67}, "sites": [["Th", "4i", 0.1811, 0, 0.1997], ["C", "4i", 0.4647, 0, 0.5756], ["N", "4i", 0.1543, 0, 0.8774]], "relaxed_in": "r²SCAN", "starting_structure": "a calculated one from the Materials Project"}, "values": {"static_permittivity": 19.5, "electronic_permittivity": 6.55, "ionic_permittivity": 12.9, "refractive_index": 2.56, "principal_refractive_indices": [2.51, 2.515, 2.65], "birefringence": 0.14, "reflectance_below_the_gap": 0.192, "electronic_polarisability_Å3_per_formula_unit": 7.89, "static_permittivity_tensor": [[20.5, 0, -0.8], [0, 21.0, 0], [-0.8, 0, 16.9]], "electronic_permittivity_tensor": [[6.49, 0, -0.3], [0, 6.3, 0], [-0.3, 0, 6.86]], "born_charges_e": [{"site": "Th", "mean": 5.13, "tensor": [[5.35, 0, -0.08], [0, 5.3, 0], [0, 0, 4.75]]}, {"site": "C", "mean": -1.37, "tensor": [[-1.28, 0, -0.01], [0, -1.31, 0], [0.06, 0, -1.52]]}, {"site": "N", "mean": -3.76, "tensor": [[-4.08, 0, 0.09], [0, -3.99, 0], [-0.05, 0, -3.22]]}], "infrared_active_frequencies_cm-1": [222, 227, 242, 374, 384, 526], "permittivity_that_each_adds": [2.58, 2.6, 2.46, 2.32, 2.32, 0.65], "other_optical_frequencies_cm-1": [93, 97, 166, 200, 256, 443, 456, 484, 1895], "highest_polar_longitudinal_frequency_cm-1": 613}, "ground_state": {"method": "r²SCAN", "program": "dft", "energy_above_hull_meV_per_atom": 30, "magnetic_order": "none"}, "notes_on_the_results": {"notes": ["The k-mesh may be coarse for the vibrations. It wasn't refined further, since a small error in their forces would change the static permittivity by under 4%.", "Of the 12.9 that the ions add to the mean permittivity, 2.60 comes from the vibration at 227 cm⁻¹ (kinetic energy 90% C), 2.58 from that at 222 cm⁻¹ (91% C) and 2.46 from that at 242 cm⁻¹ (88% C). The polar vibrations' mean frequency, weighted by what each adds and taken over inverse squares, is 269 cm⁻¹.", "The lowest optical vibration's kinetic energy is 97% Th, and the highest one's 100% C.", "The structure's symmetry forbids piezoelectricity."]}, "run_times": {"this_property": ["r²SCAN DFPT Γ-point phonons, permittivity and Born charges with their ground state (6 atoms, 147 k-points, further k-points of its own for the field's response): 33 s on 16 vCPUs (Intel Xeon)."]}}